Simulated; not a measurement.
{"formula": "CsAuCl3", "space_group": "I4/mmm", "property": "relaxed structure and ground state", "method": {"name": "vdW-DF-cx", "program": "VASP 6.6.1", "in_general": "The crystal is relaxed with density functional theory in VASP, a plane-wave PAW code, using vdW-DF-cx, a nonlocal van der Waals functional, with spin. DFT starts from a learned potential's guess (PET-MAD or PET-OMat) where that lies near the starting structure, and from the starting structure too where the guess goes far. A few collinear magnetic orders are tried wherever a moment survives, and the relaxation keeps the starting symmetry unless such an order lowers it. All this is at 0 K, for perfectly ordered crystals, without zero-point energy, spin–orbit coupling or a Hubbard U. VASP gives the energies, forces and stresses, and our own optimiser moves the atoms and the cell, with the stress corrected for the finite cutoff."}, "structure": {"cell": {"a": 7.353, "c": 10.814}, "sites": [["Cs", "4d", 0, 0.5, 0.25], ["Au", "2a", 0, 0, 0], ["Au", "2b", 0, 0, 0.5], ["Cl", "4e", 0, 0, 0.2138], ["Cl", "8h", 0.2739, 0.2739, 0]], "relaxed_in": "vdW-DF-cx", "starting_structure": "a measured one from the Crystallography Open Database", "before_relaxation": {"space_group": "I4/mmm", "cell": {"a": 7.49, "c": 10.87}, "sites": [["Cs", "4d", 0, 0.5, 0.25], ["Au", "2a", 0, 0, 0], ["Au", "2b", 0, 0, 0.5], ["Cl", "4e", 0, 0, 0.212], ["Cl", "8h", 0.272, 0.272, 0]]}}, "values": {"volume_Å3_per_atom": 29.23, "density_g_per_cm3": 4.96, "formation_energy_eV_per_atom": -1.199, "band_gap_eV": 0.48, "least_direct_gap_eV": 0.52, "magnetic_order": "none"}, "measured": ["Measured at an unlisted temperature: a = 7.490 Å and c = 10.870 Å (Elliott and Pauling, Journal of the American Chemical Society, 1938; COD 1010201). Cells that old were often given in kX units, and so may be 0.2% too short. The relaxed volume is 4.1% smaller. In the measured cell, the relaxed fractional coordinates put every atom within 0.02 Å of its measured place."], "notes_on_the_results": {"notes": ["Relaxed CsAuCl₃: space group I4/mmm, 10 atoms in the primitive cell, 29.23 Å³ per atom, 4.96 g/cm³", "Neighbours: Cs has 12 Cl (4 at 3.70 and 8 at 3.76 Å) [CsCl₁₂ cuboctahedron]. Au1 has 6 Cl (2 at 2.31 and 4 at 2.85 Å, the nearest two 180° apart). Au2 has 6 Cl (4 at 2.35 and 2 at 3.10 Å) [AuCl₄ square]. Cl1 has 2 Au at 2.31 and 3.10 Å (180° apart) and 4 Cs at 3.70 Å. Cl2 has 2 Au at 2.35 and 2.85 Å (180° apart) and 4 Cs at 3.76 Å.", "Formation energy: −1.199 eV per atom, from bcc Cs (space group Im-3m), fcc Au (space group Fm-3m) and Cl₂ molecules.", "Magnetism: no moments survive from a start with parallel spins.", "Band gap (vdW-DF-cx): 0.48 eV, indirect, from a point near k = (0.4, 0, 0) to a point near k = (0.5, 0, 0). At their nearest, the two edges' k-points lie 0.09 Å⁻¹ apart. The least direct gap is 0.52 eV, at a point near k = (0.47, 0, 0). Here k is in the reciprocal axes of the conventional cell."]}, "run_times": {"this_calculation": ["VASP, vdW-DF-cx single point, 3 runs (10 atoms): from 62 s (16 k-points, spin-polarised, light settings) to 70 s (4×4×4 k-mesh) on 16 vCPUs (AMD EPYC), summing to 3.4 min.", "The learned potential PET-OMat, finite-difference Hessian to precondition DFT's relaxation (10 atoms): 9 s on 4 vCPUs (Intel Xeon).", "VASP, vdW-DF-cx relaxation (10 atoms, 75 k-points, 4 steps): 3.3 min on 16 vCPUs (AMD EPYC).", "VASP, vdW-DF-cx single point with band energies (10 atoms, 75 k-points, bands at 86 k-points): 3.5 min on 16 vCPUs (Intel Xeon).", "Together these used 2.7 vCPU-hours."]}}